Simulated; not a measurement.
{"material": "amorphous MgAl₂O₄", "defect": "Si in place of Al", "method": "These results are calculated by density functional theory, in the hybrid HSE06 unless a key names another functional. The film is modelled by 6 periodic cells, with no surface, which were chosen from 8 for a low energy and a wide gap. First the learned potential PET-MAD-S 1.6 quenched them from the melt at about 60 K/ps, with springs to keep hot anions from pairing. r²SCAN then aged each by keeping whichever of over 100 local disturbances lowered it, and r²SCAN+rVV10 relaxed it to zero stress. Plain r²SCAN then relaxed its atoms once more. Each site is a random Al atom of a cell. The film only relaxes about the defect, and isn't melted or annealed with it, so an impurity that was there during growth may be bonded otherwise. Our plane-wave PAW DFT code relaxed each charge at fixed volume and spin, first in r²SCAN (500 eV) from distorted starts and from the neighbouring charges' structures, and then in HSE06 (450 eV) from the best of those, at the k-point (¼, ¼, ¼), with Γ too for the band edges. Spin–orbit coupling and zero-point motion are left out. Charged cells have Kumagai and Oba's correction, and vertical levels that of Gake et al., both in our own code, with the film's dielectric constants from perturbation theory in r²SCAN, at Γ in one to three of its cells.", "known_error": "In our tests, mostly on vacancies, H and main-group guests in oxides and nitrides, a site's thermodynamic level in HSE06 moved by 0.05 eV in VASP at the same structures (root mean square), by 0.2 in a cell four times as large, and by 0.2 with 60% more starts, which moved a mean of six sites by 0.1. Most hardly moved, and a few by 1 eV or more. Those starts moved HSE06's vertical levels by 0.4 eV, and formation energies in both HSE06 and r²SCAN by 0.2, apart from two sites in Si₃N₄. Where we compared them, HSE06's gaps of such cells lay from about 1.5 eV under measured ones (SiO₂ and AlN) to about 1 over (Nb₂O₅), so whether a level near an edge is in a real film's gap isn't settled.", "check_against_measurements": "In HSE06, eleven vertical levels in amorphous oxides were 0.9 eV from measured absorption, photoemission and detrapping energies (root mean square), which misses our bar of 0.6, though an absorption also has the attraction that these leave out. The error in a change was 1.2 eV, against 2.1 for predicting none. HSE06's thermodynamic levels in two silicate glasses failed against redox potentials in melts: under 80% of pairs were in order, and changes were worse than predicting none. A melt compensates each charge and these cells don't, and the errors follow the defect's charge, by about 1 eV for each unit.", "definitions": "A level is the Fermi level at which two relaxed charges are equal in energy, whatever barrier lies between them. A vertical level keeps the atoms of its first charge, and has no attraction between electron and hole. Each method's edges are its own highest filled and lowest empty levels of the same cell with nothing added. They can be tail states, and they and the film's own traps can lie on the miscoordinated atoms that a fast quench leaves. U is the level at which a charge gains an electron less that at which it loses one. It is given only at sites where every carrier is on or beside the defect, and the spin on the Si changes in both steps with no bond between anions made or broken, so its mean needn't be the difference of the mean levels. A carrier counts as spread if under about half of it lies in a sphere of 15 atoms' volume. So small a cell can't hold a shallow, hydrogen-like state. A state with no unpaired electron is spin-restricted. Each method has its own state of each charge, which is the lowest that it found, except that one with a spread carrier has to be 0.7 eV lower to count, and one with a carrier trapped elsewhere 0.5 eV. Charges that weren't tried can be lower, as the film itself can trap further carriers. A bond is any contact within 0.45 Å of the covalent radii's sum that no third atom bridges at over 80°. Formation energies have the Fermi level at the method's own valence edge, and exchange atoms with Si and fcc Al. They leave out what the glass itself gained, where undoing the defect shows a gain. If the Si held all the change, its formal valence would be the charge plus 3.", "charges_tried": ["+1", "0", "−1"], "sites": 6, "levels": [{"charges": "+1/0", "above_valence_edge_in_hse06_ev": {"mean": 5.03, "standard_deviation": 0.18, "sites": 6}, "below_conduction_edge_in_hse06_ev": {"mean": 0.14, "standard_deviation": 0.18, "sites": 6}, "above_valence_edge_by_site_in_hse06_ev": [5.25, 4.91, 5.22, 4.82, 5.09, 4.91], "above_valence_edge_where_all_carriers_are_on_or_beside_the_defect_in_hse06_ev": {"mean": 5.03, "standard_deviation": 0.3, "sites": 2}, "above_valence_edge_in_r2scan_ev": {"mean": 4.11, "standard_deviation": 0.21, "sites": 6}, "notes_on_hse06": ["At 4 of the 6 sites a carrier lies mainly on the film's atoms beyond the defect's first neighbours at charge 0, in a trap that the film has anyway or that the defect made.", "At 1 of the 6 sites it lies above the conduction edge, so charge 0 is at best metastable."]}, {"charges": "0/−1", "above_valence_edge_in_hse06_ev": {"mean": 4.22, "standard_deviation": 0.36, "sites": 6}, "below_conduction_edge_in_hse06_ev": {"mean": 0.96, "standard_deviation": 0.42, "sites": 6}, "above_valence_edge_by_site_in_hse06_ev": [3.72, 4.38, 3.99, 4.53, 4.67, 4.02], "above_valence_edge_where_all_carriers_are_on_or_beside_the_defect_in_hse06_ev": {"mean": 4.12, "standard_deviation": 0.57, "sites": 2}, "above_valence_edge_in_r2scan_ev": {"mean": 3.41, "standard_deviation": 0.37, "sites": 6}, "notes_on_hse06": ["At 4 of the 6 sites a carrier lies mainly on the film's atoms beyond the defect's first neighbours at charge 0, in a trap that the film has anyway or that the defect made."]}, {"charges": "+1/−1", "above_valence_edge_in_hse06_ev": {"mean": 4.63, "standard_deviation": 0.15, "sites": 6}, "below_conduction_edge_in_hse06_ev": {"mean": 0.55, "standard_deviation": 0.21, "sites": 6}, "above_valence_edge_by_site_in_hse06_ev": [4.48, 4.65, 4.61, 4.68, 4.88, 4.46], "above_valence_edge_in_r2scan_ev": {"mean": 3.76, "standard_deviation": 0.14, "sites": 6}}], "vertical_levels": [{"from_charge": "0", "to_charge": "+1", "above_valence_edge_in_hse06_ev": {"mean": 2.49, "standard_deviation": 0.45, "sites": 2}, "below_conduction_edge_in_hse06_ev": {"mean": 2.72, "standard_deviation": 0.26, "sites": 2}, "above_valence_edge_by_site_in_hse06_ev": [2.81, null, null, 2.17, null, null], "notes_on_hse06": ["At 4 of the 6 sites there is no value, as a carrier lay away from the defect, the orbital nearest the gap wasn't the defect's, the changed state wasn't found on it, or a calculation failed. The mean leaves such sites out."]}, {"from_charge": "−1", "to_charge": "0", "above_valence_edge_in_hse06_ev": {"mean": 1.63, "standard_deviation": 0.6, "sites": 6}, "below_conduction_edge_in_hse06_ev": {"mean": 3.54, "standard_deviation": 0.62, "sites": 6}, "above_valence_edge_by_site_in_hse06_ev": [1.62, 1.58, 0.95, 2.68, 1.77, 1.19]}], "u_by_charge_in_hse06_ev": {"0": {"mean": -0.91, "standard_deviation": 0.87, "sites": 2}}, "states_in_hse06": [{"charge": "+1", "sites_where_it_is_the_lowest_of_the_charges_tried_somewhere_in_the_gap": 6, "sites_by_unpaired_electrons": {"0": 6}, "bonds_of_the_added_Si": {"O": {"mean_number": 4.2, "mean_length_angstrom": 1.66}}, "formation_energy_in_r2scan_ev": {"mean": -1.29, "standard_deviation": 0.32, "sites": 6}}, {"charge": "0", "sites_by_where_its_carriers_lie": {"some trapped elsewhere in the film": 4, "on or beside the defect": 2}, "sites_where_it_is_the_lowest_of_the_charges_tried_somewhere_in_the_gap": 0, "sites_by_unpaired_electrons": {"1": 6}, "sites_by_element_with_most_spin": {"Al": 3, "Si": 2, "Mg": 1}, "the_guests_spin_and_bonds_are_of": "the 2 of these sites with no carrier elsewhere", "spin_on_the_added_Si_where_the_state_has_unpaired_electrons": {"mean": 0.39, "standard_deviation": 0.01, "sites": 2}, "bonds_of_the_added_Si": {"O": {"mean_number": 4.5, "mean_length_angstrom": 1.76}}, "formation_energy_in_r2scan_ev": {"mean": 2.82, "standard_deviation": 0.37, "sites": 6}}, {"charge": "−1", "sites_by_where_its_carriers_lie": {"on or beside the defect": 6}, "sites_where_it_is_the_lowest_of_the_charges_tried_somewhere_in_the_gap": 6, "sites_by_unpaired_electrons": {"0": 6}, "bonds_of_the_added_Si": {"O": {"mean_number": 3.3, "mean_length_angstrom": 1.74}, "Al": {"mean_number": 0.5, "mean_length_angstrom": 2.54}, "Mg": {"mean_number": 0.5, "mean_length_angstrom": 2.74}}, "formation_energy_in_r2scan_ev": {"mean": 6.24, "standard_deviation": 0.41, "sites": 6}}], "film": {"cells": 6, "atoms_in_a_cell": {"Al": 30, "Mg": 15, "O": 60}, "atoms_of_all_its_cells_by_number_of_bonds_in_r2scan": {"Al": {"4": 115, "5": 57, "6": 8}, "Mg": {"4": 20, "5": 57, "6": 13}, "O": {"2": 4, "3": 202, "4": 148, "5": 6}}, "density_in_r2scan_rvv10_g_per_cm3": 3.08, "static_dielectric_constant_in_r2scan": 8.49, "electronic_dielectric_constant_in_r2scan": 2.8, "gap_in_hse06_ev": 5.17, "gap_in_r2scan_ev": 4.1, "cells_found_to_trap_one_hole_stably_with_nothing_added_in_hse06": "6 of 6", "level_of_that_hole_above_valence_edge_in_hse06_ev": {"mean": 0.69, "standard_deviation": 0.19, "sites": 6}, "cells_found_to_trap_one_electron_stably_with_nothing_added_in_hse06": "1 of 6"}, "run_times": ["a batch of r²SCAN relaxations in our DFT code, 83 runs (105 atoms): 10 to 797 s each on 16 vCPUs (AMD EPYC, Intel Xeon).", "a batch of r²SCAN single points in our DFT code, 6 runs (105 atoms): 8 to 11 s each on 16 vCPUs (AMD EPYC).", "a batch of HSE06 relaxations in our DFT code, 30 runs (105 atoms): 49 to 549 s each on 16 vCPUs (AMD EPYC).", "a batch of HSE06 single points in our DFT code, 12 runs (105 atoms): 19 to 168 s each on 16 vCPUs (AMD EPYC)."]}